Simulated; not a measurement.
{"formula": "Li4Ag3CaF12", "space_group": "Im-3", "property": "effective masses", "method": {"name": "r²SCAN without spin–orbit coupling or phonons, as the bare bands' conductivity masses, averaged over each edge's carriers at 300 K", "program": "The DFT code and BoltzTraP2 26.3.1"}, "notes": ["The distance to the next band is the least at one k-point, among the states within 0.1 eV of the edge.", "A density-of-states mass is that of one band with both spins which would hold as many carriers.", "The moments are held in their order, which a real crystal may have lost at 300 K. Another order, even of nearly the same energy, can halve or double a heavy mass.", "Values are capped at 50 mₑ. A heavier mass is only rough, and the interpolation's noise can make it far too light.", "Coordinates of k are in the reciprocal axes of the conventional cell.", "The remaining notes are on the crystal's structure and ground state.", "r²SCAN can choose the wrong magnetic order, or give one to a crystal that really has none."], "caution": "Some of these results are doubtful; see the notes after them.", "structure": {"cell": {"a": 7.538}, "sites": [["Li", "8c", 0.25, 0.25, 0.25], ["Ag", "6b", 0, 0.5, 0.5], ["Ca", "2a", 0, 0, 0], ["F", "24g", 0, 0.183, 0.29]], "relaxed_in": "r²SCAN", "starting_structure": "a calculated one from the Alexandria database"}, "values": {"electron_mass_mₑ": "over 50", "electron_density_of_states_mass_mₑ": "over 50", "conduction_bottom_at": "near k = (0.54, 0.04, 0.29)", "distance_to_the_next_conduction_band_of_its_spin_eV": 0.0, "distance_to_the_conduction_bottom_of_the_other_spin_eV": 3.54, "hole_mass_mₑ": "over 50", "hole_density_of_states_mass_mₑ": 49, "effective_density_of_valence_states_at_300_K_per_cm3": 8.6e+21, "valence_top_at": "near k = (0.5, 0, 0.17)", "distance_to_the_next_valence_band_of_its_spin_eV": 0.0, "distance_to_the_valence_top_of_the_other_spin_eV": 0.53}, "ground_state": {"method": "r²SCAN", "program": "dft", "energy_above_hull_meV_per_atom": 5, "magnetic_order": "ferromagnetic", "kind_of_order_is_decided_in_this_method": false}, "notes_on_the_results": {"notes": ["Electrons, whose edge lies at a point near k = (0.54, 0.04, 0.29): 490 mₑ in all directions. Their density-of-states mass, that of one band with both spins which would hold as many carriers as all their valleys do, is 54 mₑ. At the edge's own wavevector, the next band of its spin lies 0.01 eV higher. Among the states within 0.1 eV of the edge, that vertical distance falls to zero. The other spin's edge lies about 3.54 eV higher.", "Holes, whose edge lies at a point near k = (0.5, 0, 0.17): 390 mₑ in all directions. Their density-of-states mass, that of one band with both spins which would hold as many carriers as all their valleys do, is 49.2 mₑ. At the edge's own wavevector, the next band of its spin lies 0.02 eV lower. Among the states within 0.1 eV of the edge, that vertical distance falls to zero. The other spin's edge lies about 0.53 eV lower.", "The gap of these bands, 1.39 eV, is well under HSE06's, 3.14, so their edges may be other states than the real ones, or have other shapes.", "The remaining notes are on the crystal's structure and ground state.", "The magnetic order is undecided, since the lowest states are too close to rank with confidence.", "Without a U, the gap in r²SCAN of a compound with moments on an open d shell can be several times too narrow."], "on_the_method": {"known_error": "We have no test on magnets or on bands as narrow as its electrons' and holes', whose masses depend strongly on the functional, and whose real carriers often hop as small polarons."}}, "run_times": {"this_property": ["r²SCAN single point with band energies, 5 runs (20 atoms, 256 k-points, spin-polarised): from 9 s (bands at 2 k-points) to 62 s (bands at 320 k-points) on 16 vCPUs (Intel Xeon), summing to 2.6 min.", "BoltzTraP2, band interpolation and Boltzmann transport (20 atoms, 6 bands, 23 irreducible k-points): 5 s on 4 vCPUs (AMD EPYC).", "Together these used 43 vCPU-minutes."]}}